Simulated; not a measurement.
{"formula": "Cs2KScCl6", "space_group": "Fm-3m", "property": "quasiparticle band gap", "method": {"name": "G₀W₀ from r²SCAN, without phonons or spin–orbit coupling, but for the values that name the coupling", "program": "dft", "known_error": "In our tests on 11 crystals to which it gave over 7 eV, G₀W₀ from r²SCAN missed the measured band gap by 0.45 eV on average and by up to 0.9, and was too wide in all five oxides and too narrow in three of four fluorides."}, "notes": ["For the gap with spin–orbit coupling, each band edge is moved as the coupling moves it in r²SCAN.", "Excitons absorb light below this gap: in our calculations on halides by 0.1 eV in a network with a narrow gap, as in PbI₂, and by 0.5 to 2.3 eV where the gap is wide or the complexes are separate, as in NaCl, LiF and Cs₂TiBr₆.", "The DFT code gives the quasiparticle levels, and our own scripts extrapolate them in plane waves and k-points and interpolate them onto a denser mesh of k-points."], "structure": {"cell": {"a": 10.805}, "sites": [["Cs", "8c", 0.25, 0.25, 0.25], ["K", "4a", 0, 0, 0], ["Sc", "4b", 0.5, 0.5, 0.5], ["Cl", "24e", 0.2708, 0, 0]], "relaxed_in": "r²SCAN+rVV10", "starting_structure": "a calculated one from the Materials Project"}, "values": {"band_gap_eV": 7.7, "gap_type": "indirect, but nearly direct", "valence_top_at": "Γ", "conduction_bottom_at": "X", "least_direct_gap_eV": 7.71, "least_direct_gap_at": "Γ", "numerical_error_eV": 0.05, "quasiparticle_weight_at_valence_top": 0.79, "quasiparticle_weight_at_conduction_bottom": 0.77, "gap_between_the_same_states_in_r²SCAN_eV": 4.56, "gap_between_the_same_states_with_bare_exchange_eV": 15.9, "band_gap_with_spin_orbit_eV": 7.68, "gap_type_with_spin_orbit": "direct, or nearly so", "conduction_bottom_with_spin_orbit_at": "Γ", "least_direct_gap_with_spin_orbit_eV": 7.68}, "ground_state": {"method": "r²SCAN+rVV10", "program": "dft", "energy_above_hull_meV_per_atom": 0, "band_gap_eV": 4.55, "magnetic_order": "none"}, "notes_on_the_results": {"notes": ["G₀W₀ starts from r²SCAN without rVV10, whose gap on this structure is 4.56 eV.", "Other k-points, in another valley or along a flat band, lie so near an edge in energy that whether the gap is direct is too close to tell. Taken at face value, the valence band is 0.01 eV lower at X than at Γ, and the conduction band is 0.01 eV higher at Γ than at X.", "On 16 k-points, with the screening and the empty bands cut off at 100 eV, G₀W₀'s gap is an unconverged 7.68 eV. Extrapolating the mesh, from 8 and 16 points, changes that by −0.01 eV. Extrapolating the basis, by runs with harder PAW files and cutoffs of up to 260 eV on a coarser mesh, and by a remainder that is fitted to higher cutoffs in small cells, changes it by +0.03 eV. The numerical error is about ±0.05 eV, mostly from the basis."]}, "run_times": {"this_property": ["G₀W₀@r²SCAN quasiparticle energies with their ground state, 5 runs (10 atoms): from 6 s (1 k-point, 756 bands, 100 eV screening cutoff) to 34 s (1 k-point, 1,558 bands, 165 eV screening cutoff) on 4 vCPUs (AMD EPYC), summing to 95 s.", "G₀W₀@r²SCAN quasiparticle energies with their ground state (10 atoms, 1 k-point, 3,042 bands, 260 eV screening cutoff): 27 s on 16 vCPUs (AMD EPYC).", "r²SCAN+rVV10 single point with band energies (10 atoms, 3×3×3 k-mesh, bands at 1 k-point): 5 s on 4 vCPUs (AMD EPYC).", "r²SCAN single point, 2 runs (10 atoms): 6 s (3×3×3 k-mesh) and 8 s (5×5×5 k-mesh) on 4 vCPUs (AMD EPYC).", "r²SCAN single point with band energies, 2 runs (10 atoms, 3×3×3 k-mesh): 6 s (bands at 6 k-points) and 9 s (bands at 21 k-points) on 4 vCPUs (AMD EPYC).", "r²SCAN+SOC single point with band energies (10 atoms, 3×3×3 k-mesh, with a search for the band edges over many further k-points): 10 s on 16 vCPUs (Intel Xeon).", "Together these used 18 vCPU-minutes."]}}